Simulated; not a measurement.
{"formula": "Cu2FeV3(PO4)6", "space_group": "P1", "property": "relaxed structure and formation energy", "method": {"name": "r²SCAN+U (U = 2.5 eV on Fe and 1 eV on V)", "program": "dft", "known_error": "On oxides and halides with a U in our tests, it missed measured formation enthalpies by 0.03 eV per atom and volumes by 1% on average. Its competing phases and elements may have used any of our builds. Put on one zero, their energies agreed within 0.13 meV per atom in nine of ten, but about one magnetic run in fifty ended in another state."}, "notes": ["A learned potential took the relaxation's first steps, and DFT finished it. No distortion of lower symmetry was looked for, except any that an order of spins or orbitals brings, so the crystal may be unstable against one.", "The hull is built from a list of measured and predicted phases of these elements, in the same method. Most of those were relaxed by a learned potential and then loosely by DFT, which in a few left the potential's cell as it was.", "The energies of the metals with a U, and of O₂, F₂ and Cl₂, each have a shift that is fitted to measured formation enthalpies.", "The states at the Fermi level are averaged over about 0.1 eV.", "A label such as Cu1 counts that element's sites, in the structure's order.", "The formation energy is relative to fcc Cu, Fe's fitted energy, V's fitted energy, black P (measured enthalpies usually start from red P or else from white P, which lies higher) and O₂'s fitted energy.", "r²SCAN binds monovalent Cu in oxides too weakly against divalent Cu and the metal, by about 0.1 eV for each Cu atom in our test against measurement. So it makes Cu₂O unstable against CuO and Cu, though the real one is stable.", "r²SCAN+U can choose the wrong magnetic order, or give one to a crystal that really has none.", "With a U, an order of the d orbitals can distort a crystal far more than it really does."], "caution": "Some of these results are doubtful; see the notes after them.", "values": {"formation_energy_eV_per_atom": -2.251, "energy_above_hull_meV_per_atom": 28, "band_gap_eV": 0.0, "states_at_fermi_level_per_eV_per_atom": 0.26, "unenhanced_sommerfeld_coefficient_mJ_per_K2_per_mol_of_atoms": 0.61, "density_g_per_cm3": 3.5, "volume_Å3_per_atom": 11.93, "magnetic_order": "ferrimagnetic", "kind_of_order_is_decided_in_this_method": false, "net_moment_μB_per_formula_unit": 5.0, "dimensions_of_bonding": 3, "is_polar": true, "nearest_neighbours_Å": {"P–O": 1.5, "V–O": 1.84, "Fe–O": 1.92, "Cu–O": 2.08}, "neighbours": {"Cu1": "6 O at 2.12 to 2.32 Å", "Cu2": "6 O at 2.08 to 2.32 Å", "Fe": "6 O at 1.92 to 2.10 Å [FeO₆ octahedron, angles 77 to 99°]", "V1, V2 and V3": "6 O at 1.84 to 2.02 Å [VO₆ octahedron, angles 78 to 98°]", "P1, P2, P3, P4, P5 and P6": "4 O at 1.50 to 1.55 Å", "O1, O3, O4, O7, O8, O18, O21, O23 and O24": "1 P at 1.54 to 1.55 Å, 1 V at 1.91 to 2.02 Å and 1 Cu at 2.11 to 2.32 Å", "O2, O17 and O22": "1 P at 1.52 to 1.53 Å, 1 Fe at 2.01 to 2.10 Å and 1 Cu at 2.08 to 2.27 Å", "O5, O6, O9, O10, O12, O13, O14, O15 and O20": "1 P at 1.52 to 1.54 Å and 1 V at 1.84 to 1.90 Å (P–O–V 153 to 156°)", "O11, O16 and O19": "1 P at 1.50 Å and 1 Fe at 1.92 to 1.93 Å (P–O–Fe 151 to 153°)"}, "shortest_distances_of_other_pairs_Å": {"Cu–Fe": 2.91, "Cu–V": 2.91}, "lowest_mixture_of_other_formulas": [{"formula": "Cu(VO)2(PO4)2", "space_group": "Pbca", "share_of_atoms": 0.417, "formation_energy_eV_per_atom": -2.285, "structure_is_from": "the Materials Project"}, {"formula": "CuFe2(P2O7)2", "space_group": "P2_1/c", "share_of_atoms": 0.292, "formation_energy_eV_per_atom": -2.172, "structure_is_from": "the Materials Project"}, {"formula": "CuV2(P2O7)2", "space_group": "P2_1/c", "share_of_atoms": 0.292, "formation_energy_eV_per_atom": -2.378, "structure_is_by_analogy": true}], "energy_above_that_mixture_meV_per_atom": 28}, "structure": {"cell": {"a": 8.333, "b": 8.397, "c": 8.508, "alpha": 91.29, "beta": 118.85, "gamma": 119.07}, "sites": [["Cu", "1a", 0, 0, 0], ["Cu", "1a", 0.0015, 0.5015, 0.5009], ["Fe", "1a", 0.7173, 0.6423, 0.358], ["V", "1a", 0.2868, 0.8583, 0.1442], ["V", "1a", 0.2881, 0.3593, 0.6442], ["V", "1a", 0.7203, 0.1455, 0.8601], ["P", "1a", 0.2102, 0.4597, 0.2539], ["P", "1a", 0.2166, 0.9569, 0.4653], ["P", "1a", 0.4934, 0.2469, 0.0376], ["P", "1a", 0.5134, 0.7523, 0.9641], ["P", "1a", 0.793, 0.0472, 0.5387], ["P", "1a", 0.7979, 0.5417, 0.7529], ["O", "1a", 0.0236, 0.2635, 0.0892], ["O", "1a", 0.0431, 0.7625, 0.4551], ["O", "1a", 0.1792, 0.4487, 0.4203], ["O", "1a", 0.1857, 0.9386, 0.2702], ["O", "1a", 0.1905, 0.1207, 0.5006], ["O", "1a", 0.1914, 0.6237, 0.1932], ["O", "1a", 0.3123, 0.0823, 0.0551], ["O", "1a", 0.3346, 0.5852, 0.772], ["O", "1a", 0.3715, 0.3054, 0.8755], ["O", "1a", 0.385, 0.813, 0.0022], ["O", "1a", 0.4275, 0.4908, 0.3123], ["O", "1a", 0.4433, 0.0054, 0.6224], ["O", "1a", 0.5723, 0.5028, 0.6891], ["O", "1a", 0.5727, 0.0088, 0.3765], ["O", "1a", 0.6069, 0.1729, 0.991], ["O", "1a", 0.6394, 0.6987, 0.1232], ["O", "1a", 0.6767, 0.4103, 0.2268], ["O", "1a", 0.6858, 0.916, 0.9379], ["O", "1a", 0.8196, 0.8868, 0.5081], ["O", "1a", 0.821, 0.3847, 0.8259], ["O", "1a", 0.824, 0.0738, 0.7339], ["O", "1a", 0.8288, 0.5463, 0.5892], ["O", "1a", 0.9764, 0.2446, 0.5562], ["O", "1a", 0.976, 0.7382, 0.917]], "relaxed_in": "r²SCAN+U (U = 2.5 eV on Fe and 1 eV on V)", "before_relaxation": {"source": "a calculated one from the Materials Project", "space_group": "R3", "cell": {"a": 8.589, "c": 20.946}, "sites": [["Cu", "3a", 0, 0, 0], ["Cu", "3a", 0, 0, 0.4991], ["Fe", "3a", 0, 0, 0.1416], ["V", "3a", 0, 0, 0.356], ["V", "3a", 0, 0, 0.6416], ["V", "3a", 0, 0, 0.8564], ["P", "9b", 0.0001, 0.2907, 0.2484], ["P", "9b", 0.0005, 0.7097, 0.7483], ["O", "9b", 0.0008, 0.8115, 0.6879], ["O", "9b", 0.0072, 0.1989, 0.188], ["O", "9b", 0.0222, 0.1849, 0.919], ["O", "9b", 0.0247, 0.8382, 0.4185], ["O", "9b", 0.1453, 0.6719, 0.4762], ["O", "9b", 0.1457, 0.4731, 0.9763], ["O", "9b", 0.1694, 0.4828, 0.247], ["O", "9b", 0.1688, 0.6911, 0.7432]]}}, "notes_on_the_results": {"notes": ["The crystal's relaxation began in space group R3 with 36 atoms in the primitive cell, and didn't keep that symmetry.", "Through its 6 O, Cu1 shares faces with 2 V, and corners with 6 P. Through its 6 O, Cu2 shares faces with 1 Fe and 1 V, and corners with 6 P. Through its 6 O, Fe shares a face with 1 Cu, and corners with 6 P. Through its 6 O, each V shares a face with 1 Cu, and corners with 6 P. Through its 4 O, each P shares corners with 2 Cu, 1 Fe and 3 V.", "Another structure of this formula, one from the Materials Project in space group R3, is level with the crystal, and has nearly the same volume.", "The magnetic order is undecided, since the lowest states are too close to rank with confidence.", "Occupations of the d shells' natural orbitals, out of 1 for each spin, with U = 2.5 eV on Fe and 1 eV on V: Fe, majority 1.00, 0.99 × 4 and minority 0.22, 0.21, 0.10 × 2, 0.08; V1, majority 0.98, 0.33, 0.30, 0.26, 0.23 and minority 0.27, 0.26, 0.17, 0.16, 0.10; V3, majority 0.99, 0.31, 0.29, 0.23 × 2 and minority 0.28, 0.27, 0.18 × 2, 0.11; V2, majority 0.99, 0.33, 0.30, 0.26, 0.23 and minority 0.27, 0.26, 0.17, 0.16, 0.10.", "The electrons with a U may settle in several states, and this is the lowest that a search found in this cell. The orbitals with a U have less symmetry than the starting structure, and the atoms were free to follow.", "Its Fermi level lies about 0.1 eV above a gap of about 0.4 eV, with 1 electron between them for every 36 atoms.", "The crystal comes out as a metal with its U, which suits insulators: a U favours moments, and an order of charges or orbitals that would open a gap can be missed."]}, "run_times": {"relaxation_and_ground_state": ["The learned potential PET-OMat, first guess at the structure, which DFT may not use (36 atoms): 9 s on 4 vCPUs (Intel Xeon).", "r²SCAN+U single point, 35 runs (spin-polarised): from 42 s (36 atoms, 4×4×4 k-mesh, light settings) to 5.7 min (36 atoms, 3×3×3 k-mesh) on 16 vCPUs, summing to 44 min.", "r²SCAN+U search for the lowest filling of the orbitals, 2 runs (36 atoms, spin-polarised, light settings): 6.4 min (8 k-points) and 17 min (9 k-points) on 4 vCPUs (AMD EPYC).", "r²SCAN+U search for the lowest filling of the orbitals (72 atoms, 4 k-points, spin-polarised, light settings): 83 s on 16 vCPUs (AMD EPYC).", "r²SCAN+U relaxation (36 atoms, 98 k-points, spin-polarised, 9 steps): 9.0 min on 16 vCPUs (AMD EPYC).", "r²SCAN+U single point, 89 runs: from 16 s (36 atoms, 4×4×4 k-mesh, light settings) to 10 min (72 atoms, 108 k-points, spin-polarised) on 16 vCPUs, summing to 2.7 h.", "r²SCAN+U relaxation, 8 runs (spin-polarised): from 4.3 min (36 atoms, 5×5×5 k-mesh, 6 steps) to 18 min (72 atoms, 60 k-points, 15 steps) on 16 vCPUs, summing to 93 min.", "r²SCAN+U single point with band energies, 2 runs (36 atoms, 6×6×6 k-mesh, spin-polarised): 3.4 min (bands at 22 k-points) and 6.2 min (bands at 260 k-points) on 16 vCPUs (AMD EPYC).", "Together these used 86 vCPU-hours."]}}